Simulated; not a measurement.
{"formula": "BaSe", "space_group": "Fm-3m", "property": "barrier to an ion's migration", "of": {"ion": "Ba", "charge": 2, "mechanism": "vacancy", "path": "the easiest"}, "method": {"name": "r²SCAN+rVV10 in a supercell, on paths from nudged elastic bands in the learned potential PET-MAD", "program": "The DFT code, with UPET 0.3.1 and ASE 3.30 for the paths", "known_error": "For doubly charged ions in crystals without moments we have compared only four barriers with measurements, which plain r²SCAN missed by 0.1 to 0.3 eV, three of them too low."}, "notes": ["The barrier is the least energy, above the lowest form of one isolated vacancy, at which the hops that were found join into an endless path. The energy to make the vacancy, its binding to other defects, and zero-point motion are left out.", "The supercell has 54 atoms and repeats every 14.0 Å, with the crystal's lattice held. The vacancy is made by removing Ba²⁺, against a uniform background charge, so no polaron goes with it.", "The potential's own figures, the neighbours at the saddle and the size corrections come from structures that the learned potential PET-MAD relaxed and DFT didn't. The potential was trained on r²SCAN, and has no notion of charge.", "Each energy has its own size correction, for the strain between the defect and its periodic copies, which the potential finds in a cell of 324 atoms. By a sum over point charges, the charge's interaction with its copies makes the barrier too high by about 0.7 eV divided by the static permittivity, which wasn't calculated.", "Fixed settings of the search for hops, unless a run says otherwise: BFGS relaxes the defect's forms to 0.015 eV/Å or for 150 steps, whichever comes first. Each hop is first relaxed halfway along, in up to 5 of the roomiest ways past the atoms in between. Only hops that may bear on a barrier, and a few more, get a band, by one of those ways. Another way gets one only if its middle lies below that band's top, so a lower way can be missed. A band starts with 5 to 9 images between its ends, and has springs of 1 eV/Å² and the improved tangent. FIRE moves it to 0.3 eV/Å or for 25 steps, and then, with its top image climbing and looser limits for the others, to 0.04 eV/Å or for 80 steps. A band that passes a resting place is split there. A top image that hasn't settled is then moved on its own, by BFGS. A hop is given up if its ends relax to other places, if over 0.12 eV/Å is left on its top image, or if an atom jumps over 2.2 Å between images. In a larger cell BFGS relaxes each form and saddle to 0.01 eV/Å or for 110 steps, with a saddle kept from moving along its unstable mode, or along its band if none is found. It counts as lost there if its fastest atom's distance to one of its 4 nearest neighbours changes by over 0.3 Å. Any band still running 120 minutes into the search is stopped, and so is any relaxation at 180 minutes.", "Fixed settings of the denser bands in PET-MAD: up to 12 hops that still have no saddle, and may decide the easiest path or the barrier that was asked for, get such bands from two starts, and keep the lower. Those have 7 to 35 images between their ends, whatever number the run has set, and springs of 5 eV/Å². FIRE moves them whole for up to 250 steps, and only then do their top images climb, by BFGS. They are given up 220 minutes into the search, and in this potential the search's other two limits on time are 180 minutes longer than usual.", "Fixed settings of DFT's correction of a hop: it takes up to 10 quasi-Newton steps, which start from the potential's force constants and move no atom over 0.2 Å. They end once the next is predicted to change the energy by under 0.02 eV, or 0.06 after the last that is allowed, and that change is added. A saddle whose first forces reach 0.15 eV/Å (rms) is also tested by a step off it, if any step is left.", "The remaining notes are on the crystal's structure and ground state.", "The gap in r²SCAN+rVV10 is typically 20 to 30% too narrow, by our tests."], "caution": "Some of these results are doubtful; see the notes after them.", "structure": {"cell": {"a": 6.609}, "sites": [["Ba", "4a", 0, 0, 0], ["Se", "4b", 0.5, 0.5, 0.5]], "relaxed_in": "r²SCAN+rVV10", "starting_structure": "a measured one from the Crystallography Open Database"}, "values": {"barrier_eV": 1.73, "path_crosses_the_crystal": "in all three directions", "hops_calculated_in_DFT": [{"between": "two Ba sites", "length_Å": 4.67, "direction": "along ⟨110⟩", "saddle_above_the_lowest_form_eV": 1.73}], "neighbours_of_the_moving_ion": {"at_the_limiting_saddle": "2 Se at 2.96 Å, 4 more Se at 3.82 to 3.89 Å and 4 Ba at 4.14 to 4.17 Å", "nearest_other_atom_there": "Se at 5.29 Å", "nearest_Se_there_had_they_not_moved": "2.34 Å", "nearest_Se_when_it_is_on_its_lattice_site": "6 at 3.30 Å"}, "size_correction_in_the_barrier_eV": -0.1, "by_the_learned_potential_alone": {"barrier_eV": 1.79, "energies_along_the_limiting_hop_without_size_correction_eV": [0.0, 0.22, 0.67, 1.25, 1.71, 1.89, 1.75, 1.31, 0.72, 0.23, 0.0], "limiting_hop_bows_by_Å": 0.0}}, "ground_state": {"method": "r²SCAN+rVV10", "program": "dft", "energy_above_hull_meV_per_atom": 0, "magnetic_order": "none"}, "notes_on_the_results": {"notes": ["For the vacancy and the saddle, DFT's energy is that of a structure which the potential relaxed and DFT didn't, since DFT's forces on it were already small.", "On the potential's vacancy and saddle, r²SCAN+rVV10 found forces of 0.02 eV/Å (rms), for which the change from relaxing, under 0.02 eV, was only estimated.", "In the supercell the potential has 1.89 eV for the saddle that limits its own easiest path, and on the same structures, with no atom moved, a second potential, PET-OMat, has 1.81 eV.", "The search follows a limited number of forms and hops, and can miss a lower path. Of 2 candidate hops, 1 was followed to a saddle. The search dropped 1 of the 2 beforehand, for lying over about 5 eV halfway or for sliding to another resting place."]}, "run_times": {"this_property": ["The learned potential PET-MAD, relaxations and nudged elastic bands for a vacancy's hops, then single points of the smaller cell in PET-OMat (53 atoms, at least 1 path, minima and saddles relaxed again with 323 atoms): 92 s on 16 vCPUs (AMD EPYC).", "The learned potential PET-MAD, finite-difference Hessian to precondition DFT's steps, 2 runs (53 atoms): 38 to 40 s each on 4 vCPUs (AMD EPYC).", "r²SCAN+rVV10 single point, 2 runs (53 atoms, 1 k-point, charged cell): 60 s each on 4 vCPUs (Intel Xeon).", "Together these used 38 vCPU-minutes."]}}